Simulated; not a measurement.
{"formula": "Ba2ScIrO6", "space_group": "Fm-3m", "property": "optical response and colour of a metal", "method": {"name": "r²SCAN", "program": "dft", "known_error": "In our tests on 21 metals, its reflectance near 633 nm missed the measured one by 4 percentage points in the median, but by 19 to 28 in copper, TiN and AuAl₂, and in an earlier test by 38 in VN."}, "notes": ["The spectrum is that of independent particles, without local fields or spin–orbit coupling. The free electrons' damping isn't calculated, but taken as 0.1 eV. The transitions between bands are smeared by 0.1 eV, and their lifetimes, which would smooth peaks and dips, are left out.", "A reflectance is a flat surface's at normal incidence, and the colour is that of its mirror reflection in daylight. They and ε are means over polarisations. The film is free-standing and has that mean ε, and the sunlight is AM1.5G. The sphere is far smaller than the wavelength, and a value for a range is a mean over photon energy. The dip is the lowest clear local minimum from 390 to 750 nm, and its place is only rough.", "These are the figures of the magnetic order that is given, and can change much with that order. The plasma energy and colour can be far off if the moments are false.", "The lowest plasmon is taken as the first energy at which ε₁ rises through zero with an ε₂ under 2, or under 5 if that zero is sharp. The strongest peak of energy loss can lie far higher.", "The remaining notes are on the crystal's structure and ground state.", "Without a U, r²SCAN can turn an insulating oxide or halide with moments into a metal.", "The magnetic orders were compared without spin–orbit coupling, which is strong on Ir, and can change which is lowest.", "r²SCAN can give a metal moments that are too large, or that the real one lacks, and can choose the wrong order."], "caution": "The crystal's structure or ground state is in some doubt; see the notes after the results.", "values": {"unscreened_plasma_energy_of_free_electrons_eV": 2.01, "lowest_plasmon_eV": 0.98, "interband_onset_eV": null, "width_of_clear_window_above_plasmon_eV": 0.97, "reflectance_percent": {"450 nm": 18, "550 nm": 22, "633 nm": 19, "650 nm": 19}, "permittivity_at_633_nm": {"ε1": 6.4, "ε2": 1.1}, "dip_in_reflectance": {"wavelength_nm": 400, "reflectance_percent": 10}, "interband_ε2": {"0.5 eV": 2.2, "0.75 eV": 0.4, "1 eV": 0.08, "1.25 eV": 0.01, "1.5 eV": 0.01, "2 eV": 1.3, "3 eV": 1.8, "5 eV": 2.8}, "colour_CIELAB": {"L*": 54, "a*": -9, "b*": 6, "C*": 11}, "sunlight_absorbed_by_an_opaque_piece_percent": 78, "daylight_through_a_10_nm_film_percent": 70, "absorption_of_a_small_sphere_in_water_um2_per_um3": {"400 to 700 nm": 10, "700 to 1350 nm": 1.3}, "mean_interband_ε2_from_800_to_2500_nm": 0.32}, "structure": {"cell": {"a": 8.145}, "sites": [["Ba", "8c", 0.25, 0.25, 0.25], ["Sc", "4a", 0, 0, 0], ["Ir", "4b", 0.5, 0.5, 0.5], ["O", "24e", 0.2577, 0, 0]], "relaxed_in": "r²SCAN", "starting_structure": "a guess, made by putting other elements into a known structure and scaling its cell"}, "ground_state": {"method": "r²SCAN", "program": "dft", "energy_above_hull_meV_per_atom": 0, "magnetic_order": "ferromagnetic"}, "notes_on_the_results": {"notes": ["With the transitions between bands, the lowest plasmon lies at 0.98 eV, where the mean ε₁ rises through zero and ε₂, with the free electrons' part, is 0.52.", "Up to 8 eV, the mean ε₂ of the transitions between bands has local peaks of 5.4 at 2.5 eV, 1.4 at 4.3 eV and 6.7 at 7.4 eV. It is already over 1 at 0.3 eV, the lowest energy that is looked at, so no onset is given. But it falls under 1 higher up. Counting only energies below 5 eV, it stays there longest from 0.62 eV, and that stretch ends at 1.95 eV. It stays under 1 from the plasmon up to 1.95 eV, which is a clear window of 0.97 eV.", "Between 0.5 and 5 eV, a small sphere of it in water absorbs with its most prominent peak at 0.79 eV, where its cross-section for each volume is 73 μm² per μm³ and ε is −3.3 + 1.1i. The sphere's plasmon needs ε₁ near −3.5 and a small ε₂.", "The remaining notes are on the crystal's structure and ground state.", "The crystal's relaxation began in space group P2_1/c with 20 atoms in the primitive cell, and ended within 0.03 Å of the higher symmetry of space group Fm-3m.", "The Ir ions lie on a symmetry axis and, by a rough count from the net moment, may have their d level partly filled. Uniform strains that split it led to no clearly lower state, but no run started from a Jahn–Teller distortion that alternates from ion to ion. So r²SCAN could have missed a gap that needs such a distortion, or an order of the orbitals or charges.", "By the formula's charges, its Ir has four 5d electrons, and in an octahedron spin–orbit coupling usually leaves such an ion with no moment (J = 0). So the real crystal may well have no moments on Ir, and no order of them. In our tests K₂OsBr₆ and Ba₂YIrO₆ kept their moments even with the coupling, though both are really non-magnetic (Warzanowski et al., doi:10.1103/PhysRevB.108.125120, 2023; and Hammerath et al., arXiv:1707.06027, 2017)."]}, "run_times": {"this_property": ["r²SCAN single point with independent-particle optics (10 atoms, 9×9×9 k-mesh, 106 bands, k·p interpolation between the k-points, spin-polarised): 91 s on 16 vCPUs (Intel Xeon)."]}}